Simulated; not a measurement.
{"material": "amorphous SiO₂/largely crystalline HfO₂ with an oxide layer of 50% La and 50% Mg", "family": "dipole layers between amorphous silica and largely crystalline hafnia", "design": {"dopant": "La", "codopant": "Mg", "share": 50}, "added_cations_1e14_per_cm2": {"La": 3.63, "Mg": 3.63}, "method": "Learned potentials made this structure. NEP89 quenched the two films, and PET-MAD relaxed them, and then, with every mass set to 25 u, melted the middle of the stack at 5000 K, held it at 3200 K for 4.5 ps, cooled it to 1400 K in 9 ps and then to 100 K, and relaxed it. r²SCAN at 500 eV (PAW, Γ point, dipole correction) then relaxed it for up to 12 steps, towards 0.12 eV/Å. Atoms tagged 0 stayed where the potentials put them, and those tagged 2 moved as one body. The undoped stacks' and crystalline oxides' values were calculated beforehand in the DFT code, with the same PAW files. A threshold shift is the vacuum step of a blank, which is the same stack with a layer of HfO₂, less this stack's.", "check_against_measurements": "This method missed its check: for six elements, differences between mean shifts were 0.32 V off, where 0.25 was allowed and predicting no change gives 0.44. That supports a large change's direction, and not its size. The other quantities are unchecked.", "limits": "There is no silicon channel, gate metal or fixed charge, and the layer was put at the interface by hand. The potentials have no explicit long-range electrostatics. PET-MAD's energies favour large dipoles more than r²SCAN's do, so it probably exaggerates differences between layers. The slab's free faces can set its gap. The melt's height is fixed by an assumed volume for each oxide, which the added thickness mostly repeats.", "note": "This is one small glass. Its step scatters from glass to glass by 0.6 to 1.2 V, depending on the layer, so only the mean of many is a prediction. A state's shares are as the DFT code divides it among the atoms, and another division would give other shares.", "zero_of_the_shifts": "The blank only adds HfO₂ to HfO₂, which should shift nothing, yet its vacuum step lies 0.26 ± 0.05 V from that of the stack with no layer, for an unknown cause. So the zero of these shifts is unsure by about that much, and those from the blank were mostly more negative than the measured ones.", "threshold_shift_of_all_cells_V": {"mean": -0.512, "standard_error": 0.077, "cells": 128, "mean_from_the_stack_with_no_layer": -0.247}, "r2SCAN": {"vacuum_step_hafnia_less_silica_eV": -0.702, "slab_gap_eV": 4.116, "highest_filled_state_shares": {"Si": 0.0, "O": 0.96, "Hf": 0.04, "La": 0.0, "Mg": 0.01}, "lowest_empty_state_shares": {"Si": 0.09, "O": 0.54, "Hf": 0.19, "La": 0.15, "Mg": 0.03}, "threshold_shift_V": -1.32, "largest_force_left_eV_per_angstrom": 0.099, "dopants": {"La": {"effective_coordination_number": 4.35, "oxygen_bond_angstrom": 2.323, "share_of_its_oxygens_on_Si": 0.5, "share_of_its_oxygens_on_Hf": 0.5}, "Mg": {"effective_coordination_number": 4.58, "oxygen_bond_angstrom": 2.03, "share_of_its_oxygens_on_Si": 0.22, "share_of_its_oxygens_on_Hf": 0.83}}, "Si_O_Si_bridges": 43, "oxygens_on_one_Si": 10, "O_O_bonds": 0}, "structure_from_the_learned_potentials": {"cell_angstrom": [10.5, 10.5, 29.0], "elements": "Si O Si O Si O Si Si O O O Si O Si O O O Si O O O O Si O Si O O O O Si O O O O O O Si Si Si Si Si O O O O O Si O O O O O O O O O Si O O O Si Si O O O Si O Si O O Si Si O O Hf Hf O O Hf O Hf O O O O Hf Hf O Hf O Hf O O Hf O O O O O Hf O Hf O O O O Hf O O O O Hf O O Hf O O Hf Hf O O Hf O Hf Hf O Hf O O O Hf O O O Hf O O O O O O Hf Hf O O O La La O O O O Mg Mg O O O La Mg O La Mg", "tags": "010100001111110111111101100110010010111010000111100000100001010011010010121221122121122112221112211121211111221211112211122212121221221222121222111111111111111111", "positions_angstrom": [[3.743, 9.258, 7.484], [5.43, 5.825, 12.462], [0.996, 9.025, 6.642], [5.864, 9.699, 10.03], [5.669, 6.847, 7.65], [3.729, 0.395, 7.697], [1.188, 6.043, 6.323], [9.689, 3.949, 6.091], [8.203, 9.295, 13.134], [1.793, 8.414, 14.57], [9.104, 4.633, 16.345], [9.538, 1.205, 9.967], [1.729, 7.033, 10.275], [1.779, 5.388, 10.689], [6.398, 7.084, 9.075], [7.663, 6.902, 14.236], [4.856, 3.523, 11.194], [6.017, 4.563, 11.691], [0.346, 4.777, 10.174], [8.611, 10.387, 10.303], [2.825, 1.86, 10.237], [0.396, 1.186, 10.863], [3.985, 4.706, 6.444], [8.44, 1.51, 13.239], [1.929, 0.744, 10.999], [5.349, 4.508, 5.518], [6.988, 3.467, 7.352], [8.768, 2.466, 10.718], [2.684, 0.496, 12.39], [10.188, 5.199, 8.757], [9.614, 4.097, 7.719], [10.146, 7.718, 15.97], [8.946, 6.193, 9.041], [3.477, 3.138, 6.682], [1.492, 3.193, 14.052], [4.702, 2.614, 8.764], [3.813, 3.154, 10.031], [8.458, 7.673, 13.016], [7.014, 0.289, 10.077], [4.295, 1.884, 7.38], [7.731, 2.226, 11.97], [2.595, 9.152, 6.334], [4.532, 5.652, 7.694], [8.241, 4.316, 5.386], [0.747, 9.041, 8.253], [2.898, 4.508, 9.866], [1.984, 4.716, 13.885], [8.016, 7.237, 11.43], [2.008, 5.214, 12.269], [8.18, 1.117, 6.348], [0.695, 7.567, 5.976], [9.844, 1.242, 8.357], [0.072, 10.287, 6.154], [0.232, 5.026, 5.505], [9.889, 0.156, 14.848], [2.716, 5.594, 5.919], [6.854, 4.629, 6.2], [5.634, 1.477, 6.567], [7.288, 1.22, 8.758], [6.592, 1.232, 11.363], [9.772, 1.103, 6.706], [8.475, 0.07, 14.114], [5.046, 8.304, 7.147], [3.22, 8.6, 8.877], [6.984, 5.007, 10.452], [7.623, 6.437, 10.024], [6.85, 6.189, 6.71], [1.72, 8.462, 9.461], [0.929, 5.877, 7.934], [10.278, 2.436, 5.907], [0.543, 7.401, 14.623], [7.044, 1.832, 7.262], [1.576, 4.965, 19.142], [2.986, 3.027, 21.601], [5.358, 8.18, 18.166], [1.737, 6.518, 23.188], [5.84, 4.773, 23.612], [1.193, 2.857, 17.772], [2.879, 10.098, 19.466], [0.59, 4.769, 23.614], [1.737, 3.021, 23.188], [4.07, 1.387, 19.896], [8.235, 3.02, 21.602], [6.914, 8.394, 19.42], [9.357, 4.535, 19.776], [9.649, 8.269, 22.084], [6.987, 3.021, 23.188], [4.298, 6.484, 18.004], [2.715, 3.142, 19.397], [0.592, 8.269, 23.608], [4.399, 8.273, 22.083], [5.514, 10.022, 21.798], [4.091, 4.755, 19.933], [5.494, 4.802, 18.219], [9.422, 9.99, 18.013], [0.592, 1.271, 23.611], [8.234, 6.524, 21.601], [9.164, 2.599, 17.911], [3.962, 3.3, 17.827], [5.202, 10.289, 15.277], [3.033, 4.774, 23.56], [8.093, 6.518, 19.442], [0.263, 6.517, 21.798], [6.578, 3.053, 17.99], [4.132, 8.278, 19.898], [1.97, 7.433, 17.542], [8.136, 10.005, 19.569], [9.394, 8.229, 19.958], [0.265, 3.021, 21.797], [2.983, 10.02, 21.6], [4.4, 10.031, 18.023], [9.65, 4.769, 22.085], [1.598, 1.269, 19.755], [6.882, 1.006, 19.33], [0.196, 1.158, 18.363], [5.254, 8.457, 16.15], [8.284, 1.274, 23.559], [1.736, 10.019, 23.185], [0.216, 8.287, 18.156], [1.552, 8.373, 19.771], [5.134, 9.323, 13.528], [9.65, 1.272, 22.084], [5.841, 1.271, 23.613], [6.985, 6.522, 23.187], [7.886, 2.878, 19.514], [3.034, 8.271, 23.558], [2.715, 6.653, 19.357], [3.034, 1.273, 23.553], [6.925, 6.549, 17.693], [8.281, 4.772, 23.556], [4.399, 4.772, 22.084], [6.876, 4.839, 19.722], [8.285, 8.272, 23.56], [8.234, 10.023, 21.602], [10.309, 4.421, 17.95], [5.513, 3.022, 21.799], [2.984, 6.522, 21.601], [5.842, 8.274, 23.61], [9.398, 1.248, 20.008], [0.261, 10.02, 21.798], [9.659, 6.485, 18.143], [4.402, 1.271, 22.082], [6.988, 10.022, 23.189], [5.513, 6.523, 21.796], [7.262, 0.267, 15.171], [5.309, 1.752, 15.963], [5.285, 6.445, 14.675], [1.46, 0.903, 14.342], [1.851, 9.645, 10.562], [5.774, 4.622, 16.071], [3.241, 0.073, 15.435], [3.475, 4.774, 14.567], [2.546, 8.946, 16.305], [5.209, 1.49, 18.188], [7.028, 3.571, 12.585], [10.056, 7.468, 13.279], [1.048, 5.827, 14.641], [4.343, 9.149, 11.59], [4.182, 3.394, 15.833], [1.49, 10.102, 17.742], [7.527, 2.869, 15.86], [8.561, 6.507, 16.148]]}, "structure_after_r2SCAN": {"cell_angstrom": [10.5, 10.5, 29.0], "elements": "Si O Si O Si O Si Si O O O Si O Si O O O Si O O O O Si O Si O O O O Si O O O O O O Si Si Si Si Si O O O O O Si O O O O O O O O O Si O O O Si Si O O O Si O Si O O Si Si O O Hf Hf O O Hf O Hf O O O O Hf Hf O Hf O Hf O O Hf O O O O O Hf O Hf O O O O Hf O O O O Hf O O Hf O O Hf Hf O O Hf O Hf Hf O Hf O O O Hf O O O Hf O O O O O O Hf Hf O O O La La O O O O Mg Mg O O O La Mg O La Mg", "tags": "010100001111110111111101100110010010111010000111100000100001010011010010121221122121122112221112211121211111221211112211122212121221221222121222111111111111111111", "positions_angstrom": [[3.743, 9.258, 7.484], [5.422, 5.899, 12.193], [0.996, 9.025, 6.642], [5.813, 9.676, 9.899], [5.669, 6.847, 7.65], [3.729, 0.395, 7.697], [1.188, 6.043, 6.323], [9.689, 3.949, 6.091], [8.541, 9.311, 13.063], [1.963, 8.279, 14.009], [9.2, 4.641, 15.814], [9.494, 1.175, 9.969], [1.707, 7.048, 10.219], [1.798, 5.412, 10.577], [6.398, 7.084, 9.075], [7.781, 6.926, 13.984], [4.791, 3.525, 11.151], [5.991, 4.556, 11.562], [0.36, 4.759, 10.152], [8.562, 10.354, 10.282], [2.683, 1.962, 10.077], [0.359, 1.16, 10.86], [3.985, 4.706, 6.444], [8.185, 1.439, 13.289], [1.92, 0.786, 10.888], [5.349, 4.508, 5.518], [6.988, 3.467, 7.352], [8.733, 2.412, 10.771], [2.779, 0.579, 12.214], [10.188, 5.199, 8.757], [9.614, 4.097, 7.719], [10.269, 7.833, 15.484], [8.946, 6.193, 9.041], [3.477, 3.138, 6.682], [1.643, 3.198, 13.846], [4.702, 2.614, 8.764], [3.763, 3.187, 9.963], [8.592, 7.69, 12.801], [6.964, 0.248, 10.03], [4.295, 1.884, 7.38], [7.619, 2.169, 11.946], [2.595, 9.152, 6.334], [4.532, 5.652, 7.694], [8.241, 4.316, 5.386], [0.747, 9.041, 8.253], [2.914, 4.568, 9.723], [2.085, 4.73, 13.698], [8.0, 7.315, 11.292], [2.105, 5.253, 12.126], [8.18, 1.117, 6.348], [0.695, 7.567, 5.976], [9.844, 1.242, 8.357], [0.072, 10.287, 6.154], [0.232, 5.026, 5.505], [9.898, 0.457, 14.862], [2.716, 5.594, 5.919], [6.854, 4.629, 6.2], [5.634, 1.477, 6.567], [7.288, 1.22, 8.758], [6.502, 1.207, 11.284], [9.772, 1.103, 6.706], [8.524, 0.002, 14.165], [5.046, 8.304, 7.147], [3.22, 8.6, 8.877], [7.026, 4.954, 10.365], [7.614, 6.421, 9.976], [6.85, 6.189, 6.71], [1.71, 8.477, 9.447], [0.929, 5.877, 7.934], [10.278, 2.436, 5.907], [0.67, 7.343, 14.203], [7.044, 1.832, 7.262], [1.679, 4.889, 18.586], [3.078, 2.972, 21.031], [5.455, 8.114, 17.661], [1.829, 6.464, 22.618], [5.932, 4.719, 23.041], [1.308, 2.796, 17.174], [2.996, 10.066, 18.888], [0.682, 4.715, 23.044], [1.83, 2.967, 22.617], [4.158, 1.327, 19.366], [8.327, 2.966, 21.032], [7.023, 8.355, 18.903], [9.483, 4.503, 19.215], [9.741, 8.214, 21.513], [7.079, 2.967, 22.618], [4.422, 6.394, 17.504], [2.79, 3.065, 18.835], [0.685, 8.215, 23.038], [4.492, 8.219, 21.513], [5.606, 9.968, 21.228], [4.18, 4.664, 19.384], [5.574, 4.706, 17.735], [9.548, 9.926, 17.495], [0.684, 1.217, 23.04], [8.326, 6.47, 21.031], [9.282, 2.582, 17.351], [4.084, 3.17, 17.304], [5.254, 10.3, 14.988], [3.125, 4.72, 22.99], [8.203, 6.5, 18.884], [0.355, 6.463, 21.228], [6.67, 2.968, 17.509], [4.234, 8.239, 19.313], [2.075, 7.323, 17.005], [8.235, 9.965, 19.014], [9.506, 8.179, 19.401], [0.357, 2.967, 21.227], [3.076, 9.966, 21.03], [4.668, 10.061, 17.491], [9.742, 4.715, 21.514], [1.698, 1.211, 19.154], [7.006, 0.982, 18.885], [0.283, 1.098, 17.758], [4.893, 8.333, 15.689], [8.376, 1.22, 22.989], [1.828, 9.965, 22.615], [0.345, 8.263, 17.632], [1.678, 8.312, 19.231], [5.389, 9.418, 13.228], [9.742, 1.217, 21.514], [5.934, 1.217, 23.043], [7.078, 6.468, 22.616], [8.033, 2.841, 18.971], [3.126, 8.217, 22.988], [2.808, 6.577, 18.799], [3.126, 1.219, 22.983], [7.016, 6.592, 17.119], [8.373, 4.718, 22.986], [4.492, 4.718, 21.514], [7.001, 4.825, 19.161], [8.377, 8.218, 22.99], [8.326, 9.968, 21.032], [10.438, 4.382, 17.384], [5.606, 2.967, 21.229], [3.077, 6.467, 21.031], [5.935, 8.22, 23.04], [9.527, 1.208, 19.429], [0.353, 9.966, 21.228], [9.768, 6.453, 17.585], [4.494, 1.217, 21.512], [7.08, 9.967, 22.619], [5.605, 6.469, 21.226], [7.351, -0.151, 15.26], [5.466, 1.776, 15.268], [5.422, 6.424, 14.433], [1.522, 0.96, 14.16], [1.811, 9.674, 10.513], [5.902, 4.542, 15.642], [3.292, 0.041, 15.076], [3.567, 4.852, 14.33], [2.787, 8.731, 15.745], [5.37, 1.452, 17.779], [6.956, 3.56, 12.522], [10.176, 7.309, 12.874], [1.08, 5.767, 14.46], [4.296, 9.08, 11.487], [4.304, 3.331, 15.328], [1.636, 10.02, 17.2], [7.677, 2.92, 15.372], [8.705, 6.537, 15.737]]}, "run_times": ["melt and quench of 2 cells with the learned potential PET-MAD, 64 runs (162 atoms): 2,331 to 4,431 s each on 4 vCPUs (AMD EPYC, Intel Xeon).", "r²SCAN relaxation, 128 runs (162 atoms): 132 to 919 s each on 16 vCPUs (AMD EPYC, Intel Xeon).", "HSE06 single point, 4 runs (162 atoms): 407 to 680 s each on 16 vCPUs (AMD EPYC, Intel Xeon)."]}